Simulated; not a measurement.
{"property": "XPS core-level shifts at a defect", "host": "wurtzite ZnO", "formula": "ZnO", "space_group": "P6_3mc", "defect": "Sn on a site of Zn", "symbol": "Sn_Zn(+2)", "charge": 2, "series": ["Core-level shifts of the host's atoms around a guest on a site of Zn in wurtzite ZnO"], "method": "Every value is calculated by DFT, and not measured, in the plane-wave PAW program VASP 6.6.1. The cell has 140 sites, on a lattice from r²SCAN in our DFT code, with one mean-value k-point, a cutoff of 410 eV, a finer grid for the density than usual and the PAW files O, Sn_d and Zn. The start is the lowest state of this charge in an earlier search of many sites, shapes and spins, in r²SCAN and HSE06. Its relaxation is in the meta-GGA r²SCAN, as a closed shell. That state's bonds, charges and core levels are used to choose at most three atoms, within 5.5 Å of the defect. On that structure, r²SCAN, the screened hybrid HSE06 and the GGA PBEsol give each one's binding energy as the difference of two total energies (ΔSCF), without and with a whole core hole. Its electron leaves the cell, the valence electrons relax, and the atoms and the other core electrons are held. The hole has no spin, and there is no spin–orbit coupling. Such an energy holds a constant of the PAW file, so only its shift is given, from a reference in the same supercell. Our own code aligns each cell with the perfect one by its far atoms' core levels, and takes out the potential of a charged defect's images, as Kumagai and Oba's point charges (Phys. Rev. B 89, 195205) in the crystal's calculated static permittivity. Bader charges are from critic2, with the smooth valence density summed in the whole density's basins, so they can differ from all-electron ones. The warm-ups start from neutral atoms' density, which in a charged cell draws a harmless warning from VASP's mixer (BRMIX).", "definitions": "A positive shift is to a higher binding energy. It's that between two peaks of one sample, with one Fermi level, in the limit of few defects. A defect that moves the Fermi level also moves all the peaks together, which isn't counted. A charged defect's own potential is counted, with no screening by free carriers or by a nearby defect of the other sign. The initial-state part is from the Kohn–Sham core level in the ground state, and the screening part is the rest, which is negative where the electrons screen the hole better than at the reference. The final state is the one that an SCF with a closed shell reached, and there are no satellites, widths or intensities. Few atoms lie beside a dilute defect, so a shift doesn't show that its peak could be seen. A small v is a vacancy.", "lab_check": "This method missed its lab check, whose mark was a mean miss of 25%. On 36 shifts of a host's atom with one or two known bonds changed, r²SCAN's mean miss was 0.63 eV, or 56% of the measured shifts' mean size (59% in HSE06 and 52% in PBEsol). Of the 34 that were measured at 0.3 eV or more, it gave 33 the right sign and 1 almost no shift, but it gave the smaller shift of Si–H in silicon the wrong sign. All are lines of O, C, Si, Ge or As, so no metal's line was checked, and none was measured at a lone defect in a bulk crystal. They are of the same bond at a surface, at an interface or in a film, where its strain, screening and charge differ. Our shift was too large in 13 of the 14 where our defect was charged (mostly O–H), and too small in 15 of the 22 where it was neutral. On 6 shifts between two forms of a guest, mostly in heavily doped or implanted samples, r²SCAN's mean miss was 2.55 eV (89%), with every sign right. Most of that miss is from two shifts in SiO₂ between forms of opposite charge, which it made about 2.5 times too large.", "known_error": "In our tests in r²SCAN, a cell about twice as large moved 35 shifts at 16 charged defects by a mean 0.02 eV (1.5% of their mean size) and at most 0.08, and 12 shifts at 6 neutral ones by a mean 0.04 eV (6%) and at most 0.15, at a deep defect in silicon. A cutoff of 600 eV with harder PAW files for the light elements moved 20 shifts by a mean 0.01 eV (0.7%). Like atoms' core levels in the perfect cells differ by up to 0.04 eV, and mostly by under 0.01, so a shift of under 0.1 eV means little. Searching 61 defects again, with three times the random moves, found a lower state at 7 of their 183 stable charges (4%).", "notes": ["Sn's own line isn't given, as this defect is the reference for Sn's other forms in this crystal."], "lines": [{"line": "O 1s", "atom": "O2", "which": "the O whose bonds the defect changes most, or one of several such, which is on or near a site of its own, 2.0 Å from the nearest part of the defect", "neighbours_in_r²SCAN": "1 Sn at 1.97 Å and 3 Zn at 2.07 to 2.09 Å", "Bader_charge_in_r²SCAN_e": -1.26, "against": "the line of O in the perfect crystal", "shift_eV": {"r²SCAN": 1.78, "HSE06": 1.95, "PBEsol": 1.63}, "agreement_between_methods": "The three methods agree on the sign. They span 0.32 eV, or 18% of their mean size.", "parts_in_r²SCAN_eV": {"initial_state": 1.92, "screening": -0.14}, "alignment_and_images_included_in_r²SCAN_eV": 0.85, "reference_sites_in_r²SCAN": [{"neighbours": "4 Zn at 1.97 to 1.98 Å", "Bader_charge_e": -1.27}]}, {"line": "Zn 2p", "atom": "Zn9", "which": "of the Zn at and around the defect, the one with the largest initial-state shift, which is on or near a site of its own, 3.3 Å from the nearest part of the defect", "neighbours_in_r²SCAN": "4 O at 1.93 to 2.09 Å", "Bader_charge_in_r²SCAN_e": 1.28, "against": "the line of Zn in the perfect crystal", "shift_eV": {"r²SCAN": 1.01, "HSE06": 1.05, "PBEsol": 0.95}, "agreement_between_methods": "The three methods agree on the sign. They span 0.10 eV, or 10% of their mean size.", "parts_in_r²SCAN_eV": {"initial_state": 1.04, "screening": -0.03}, "alignment_and_images_included_in_r²SCAN_eV": 0.83, "reference_sites_in_r²SCAN": [{"neighbours": "4 O at 1.97 to 1.98 Å", "Bader_charge_e": 1.27}]}], "structure_in_r²SCAN": {"shape": "One Sn lies on a 4-fold site of Zn, with 4 O at 1.97 to 1.99 Å.", "largest_force_eV_per_Å": 0.03, "triplet_above_the_closed_shell_at_this_structure_and_k_point_eV": 1.85, "nearest_and_most_shifted_atoms": {"columns": "atom, x, y and z (Å from the defect's middle), Bader charge (e), and initial-state shift (eV; O 1s and Zn 2p) from its own site in the perfect crystal, or for one of the defect's own atoms from its reference", "rows": ["Sn1 0.000 0.000 0.000 +2.32 –", "O2 1.633 0.945 -0.579 -1.26 +1.92", "O3 0.000 -1.886 -0.580 -1.26 +1.92", "O4 -1.634 0.944 -0.579 -1.26 +1.92", "O5 0.000 0.001 1.989 -1.26 +1.88", "O6 -0.001 0.004 -3.072 -1.28 +1.05", "Zn7 1.667 0.965 -2.664 +1.28 +1.03", "Zn8 0.000 -1.923 -2.668 +1.28 +1.03", "Zn9 -1.669 0.966 -2.664 +1.28 +1.04", "Zn10 -0.001 -1.942 2.712 +1.28 +1.00", "Zn11 1.679 0.975 2.716 +1.28 +1.01", "Zn12 -3.338 -0.030 0.074 +1.28 +1.01", "Zn13 3.339 -0.027 0.075 +1.28 +1.01", "Zn14 -1.678 0.974 2.718 +1.28 +1.01", "Zn15 1.642 2.908 0.075 +1.28 +1.00", "Zn16 1.695 -2.879 0.068 +1.28 +1.00"]}, "primitive_cell_Å": ["3.2354 0.0000 0.0000", "-1.6177 2.8020 0.0000", "0.0000 0.0000 5.2115"], "supercell_matrix": [[2, 4, -1], [1, -3, -1], [-4, -3, -1]], "nearest_image_Å": 12.4}, "run_times": ["r²SCAN relaxation in VASP, with core levels and a triplet's single point (140 atoms): 1,095 s on 16 vCPUs (AMD EPYC).", "r²SCAN relaxation of the perfect cell in VASP, with core levels (140 atoms): 606 s on 16 vCPUs (AMD EPYC).", "r²SCAN single point in VASP, and its Bader charges in critic2, 2 runs (140 atoms): 429 to 525 s each on 16 vCPUs (AMD EPYC).", "r²SCAN single points without a core hole and with each, in VASP, from a semilocal warm-up, 3 runs (140 atoms): 648 to 1,485 s each on 16 vCPUs (AMD EPYC).", "HSE06 single point without a core hole, in VASP, from a semilocal warm-up, 2 runs (140 atoms): 999 to 1,741 s each on 16 vCPUs (AMD EPYC, Intel Xeon).", "HSE06 single point with a core hole, in VASP, from a semilocal warm-up, 4 runs (140 atoms): 1,057 to 1,996 s each on 16 vCPUs (AMD EPYC, Intel Xeon).", "PBEsol single points without a core hole and with each, in VASP, from a semilocal warm-up, 3 runs (140 atoms): 512 to 751 s each on 16 vCPUs (AMD EPYC).", "PBEsol single point without a core hole, in VASP, from a semilocal warm-up (140 atoms): 241 s on 16 vCPUs (AMD EPYC)."]}